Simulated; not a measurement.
{"formula": "C12H10Cl2N4Zn", "space_group": "C2/c", "property": "band gap", "method": {"name": "HSE06, without phonons or spin–orbit coupling, but for the values that name the coupling", "program": "dft", "known_error": "In our tests on ten ionic halides to which it gave 4 to 6 eV, HSE06 was 1.1 to 2.6 eV narrower than the measured band gap."}, "notes": ["HSE06's band edges were sought on its k-mesh, at points where the ground state's bands lie at or near their edges, and where its own levels pointed to a narrower gap. So a place that symmetry doesn't fix is usually taken from those bands, and is only rough.", "Coordinates of k are in the reciprocal axes of the conventional cell."], "values": {"band_gap_eV": 4.39, "gap_type": "indirect", "valence_top_at": "zone-boundary point k = (1, 0, 0)", "conduction_bottom_at": "Γ", "least_direct_gap_eV": 4.46, "least_direct_gap_at": "near k = (0.5, 0.2, 0)", "band_gap_with_spin_orbit_eV": 4.39}, "structure": {"cell": {"a": 12.773, "b": 6.321, "c": 16.175, "beta": 91.95}, "sites": [["Zn", "4e", 0, 0.0294, 0.25], ["C", "8f", 0.01, 0.1688, 0.4242], ["C", "8f", 0.0619, 0.2962, 0.4795], ["C", "8f", 0.1143, 0.3638, 0.3533], ["C", "8f", 0.1915, 0.4143, 0.9666], ["C", "8f", 0.2121, 0.2383, 0.9182], ["C", "8f", 0.2291, 0.4267, 0.0482], ["N", "8f", 0.0439, 0.2109, 0.3461], ["N", "8f", 0.1277, 0.4203, 0.4338], ["H", "8f", 0.0503, 0.0536, 0.0661], ["H", "8f", 0.0579, 0.3124, 0.5456], ["H", "8f", 0.1573, 0.4332, 0.3039], ["H", "8f", 0.1815, 0.2272, 0.8549], ["H", "8f", 0.2135, 0.4356, 0.5858], ["Cl", "8f", 0.1281, 0.1754, 0.7006]], "relaxed_in": "r²SCAN+rVV10", "starting_structure": "a measured one from the Crystallography Open Database"}, "ground_state": {"method": "r²SCAN+rVV10", "program": "dft", "energy_above_hull_meV_per_atom": 210, "band_gap_eV": 3.63, "magnetic_order": "none"}, "notes_on_the_results": {"notes": ["Spin–orbit coupling doesn't change the gap in r²SCAN on this structure, and so is taken not to change HSE06's.", "The remaining notes are on the crystal's structure and ground state.", "Its volume ends 5% smaller than in the measured structure from which it began. The calculation leaves out thermal and zero-point expansion."]}, "run_times": {"this_property": ["HSE06 single point with band energies (58 atoms, 9 k-points, bands at 7 k-points): 53 s on 16 vCPUs (AMD EPYC).", "r²SCAN single point, 2 runs (58 atoms): 12 s (16 k-points) and 19 s (72 k-points) on 16 vCPUs (AMD EPYC).", "r²SCAN single point with band energies, 2 runs (58 atoms, 16 k-points): 14 s (bands at 38 k-points) and 23 s (bands at 34 k-points) on 16 vCPUs (AMD EPYC).", "r²SCAN+SOC single point with band energies (58 atoms, 16 k-points, with a search for the band edges over many further k-points): 28 s on 16 vCPUs (AMD EPYC).", "Together these used 40 vCPU-minutes.", "Of these, the runs added for a study of the band edges with spin–orbit coupling (methods run: r²SCAN, r²SCAN+SOC) used 26 vCPU-minutes.", "A calculation may also rest on runs that weren't added for it."]}}